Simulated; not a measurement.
{"formula": "SiC", "space_group": "F-43m", "property": "the elastic constants, and the bulk, shear and Young's moduli", "method": {"name": "small strains, starting from the crystal as relaxed in LDA", "program": "our DFT code", "run_in": "LDA", "as_run": ["Our DFT code strained the relaxed crystal, in LDA."], "in_general": "The cell is strained slightly along each independent direction, its atoms are relaxed, and the elastic constants are read from the stresses, in the ground state's own method and magnetic order. The moduli are Hill's means for a dense polycrystal at 0 K. They say how a perfect crystal gives at first, and nothing of when it yields or breaks. Our DFT code, VASP or ABINIT gives the forces and stresses, and our own scripts fit the constants to them. Outside our DFT code they also relax the atoms, and they correct VASP's stress for its cutoff."}, "notes": ["Our DFT code strained the relaxed crystal, in LDA."], "structure": {"cell": {"a": 4.329}, "sites": [["Si", "4a", 0, 0, 0], ["C", "4c", 0.25, 0.25, 0.25]], "relaxed_in": "LDA", "starting_structure": "a measured one from the Crystallography Open Database"}, "values": {"bulk_modulus_in_GPa": 230, "shear_modulus_in_GPa": 193, "Young's_modulus_in_GPa": 453}, "notes_on_the_results": {"notes": ["Elastic constants in GPa (atoms relaxed under strains of about 1%): C₁₁ = 403, C₁₂ = 143, C₄₄ = 252.", "A polycrystal, by Hill's mean: bulk modulus 230 GPa, shear modulus 193 GPa, Young's modulus 453 GPa, Poisson's ratio 0.17."]}, "run_times": {"this_calculation": ["Our DFT code, LDA relaxation in a fixed cell for the elastic constants, 2 runs (2 atoms, 10×10×10 k-mesh, 3 steps): 7 s each on 4 vCPUs (Intel Xeon)."]}}